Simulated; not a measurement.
{"formula": "MoSeS", "space_group": "P-3m1", "property": "point defect", "of": {"defect": "S on Mo's site"}, "method": {"name": "r²SCAN+rVV10 supercell at one k-point, searched from several starting structures in PBEsol, corrected for its size, and set against HSE06's band edges", "program": "VASP 6.6.1, with our DFT code for the band edges and the permittivity, and pydefect 0.10.1 for the correction", "known_error": "This sort of defect wasn't checked systematically, but donors' levels deeper than 0.1 eV were 0.4 eV from measured ones on average, and anion vacancies' 0.6 eV; formation energies were 0.5 eV off for Schottky and Frenkel pairs, nearly all in halides, and a like calculation of neutral oxygen vacancies was 0.8 eV off."}, "notes": ["Charges from +2 to −2 were calculated, in a supercell of 54 atoms whose images lie 9.7 Å apart. There, at one mean-value k-point, away from Γ, VASP relaxed 20 defect structures with PBEsol, and then, with r²SCAN+rVV10, the best at each charge that the defect held. A relaxation stops, often at its first step in the second functional, once it is predicted to gain under 4 meV more in the first or 8 meV in the second, and that gain is counted. One that runs out of steps may have up to 50 meV left. The size correction (after Kumagai and Oba) uses a static permittivity of 6.1 to 15.8 by axis."], "caution": "Some of these results are doubtful; see the notes after them.", "structure": {"cell": {"a": 3.241, "c": 12.871}, "sites": [["Mo", "2c", 0, 0, 0.2375], ["Se", "2d", "1/3", "2/3", 0.3688], ["S", "2d", "1/3", "2/3", 0.1193]], "relaxed_in": "r²SCAN+rVV10", "starting_structure": "a calculated one from the Materials Project"}, "values": {"host_band_gap_eV": 1.29, "stable_charges": [0, -1, -2], "further_charges_may_be_stable": true, "transition_levels": [{"charges": "0/-1", "above_valence_band_eV": 0.68, "below_conduction_band_eV": 0.62}, {"charges": "-1/-2", "above_valence_band_eV": 1.2, "below_conduction_band_eV": 0.09}], "formation_energy_with_fermi_level_at_valence_band_top_eV": {"+2": 4.24, "+1": 3.94, "0": 3.7, "-1": 4.38, "-2": 5.58}, "formation_energy_with_fermi_level_in_mid_gap_eV": 3.7, "growth_for_these_energies": {"favours_the_defect": "most", "chemical_potentials_from_elements_at_0_K_eV": {"S": -0.35, "Mo": -2.27}, "in_equilibrium_with": ["the phases into which the crystal would decompose, in its place", "elemental Se", "solid MoS₂ from the Materials Project", "solid Mo₃Se₄S₂ from our own calculations"]}, "opposite_growth": {"chemical_potentials_from_elements_at_0_K_eV": {"S": -1.49, "Mo": 0.0}, "in_equilibrium_with": ["the phases into which the crystal would decompose, in its place", "elemental Mo", "solid MoS₂ from the Materials Project"], "adds_to_formation_energy_eV": 3.4}, "unpaired_electrons": {"0": 0, "-1": 1, "-2": 0}, "capture_of_a_carrier": {"charge_before": -1, "captures": "hole", "zero_phonon_line_eV": 0.68, "relaxation_energy_eV": 0.05, "mean_phonon_energy_meV": null, "huang_rhys_factor": null, "classical_barrier_to_nonradiative_capture_eV": null, "emission_peak_if_radiative_eV": 0.63, "emission_width_at_300_K_eV": 0.12}}, "ground_state": {"method": "r²SCAN+rVV10", "program": "our DFT code", "energy_above_hull_meV_per_atom": 16, "magnetic_order": "none"}, "notes_on_the_results": {"notes": ["Aligned by the mean electrostatic potential, HSE06's valence-band top lies 0.25 eV below r²SCAN+rVV10's, and its conduction-band bottom 0.19 eV above r²SCAN+rVV10's, whose gap is 0.86 eV with the supercell's settings. Unless it is said below, a deep level stays put while those edges move, so its depth changes by that edge's shift.", "No positive state was found to be stable in the gap (though the crossing (+1/0) lies only 0.24 eV inside the valence band).", "At a charge of 0, it has 2 S at 2.28 Å, 2 Se at 2.44 Å and 2 Mo at 2.61 Å, where Mo had 3 S at 2.41 Å and 3 Se at 2.52 Å (of which 1 Se is now 3.48 Å away and 1 S is now 2.87 Å away), and lies 0.9 Å off the site. At a charge of −1, with one unpaired electron and 69% of the atoms' spin on two Mo, it has 2 S at 2.28 Å, 2 Se at 2.46 Å and 2 Mo at 2.62 Å, where Mo had 3 S at 2.41 Å and 3 Se at 2.52 Å (of which 1 Se is now 3.37 Å away and 1 S is now 2.98 Å away), and lies 0.9 Å off the site. At a charge of −2, it has 2 S at 2.25 Å, 2 Se at 2.52 Å and 2 Mo at 2.63 Å, where Mo had 3 S at 2.41 Å and 3 Se at 2.52 Å (of which 1 Se is now 3.35 Å away and 1 S is now 2.99 Å away), and lies 0.9 Å off the site.", "These energies put the crystal 16 meV per atom above its competing phases of other formulas, which is within the functional's error, so it is taken as level with them, which narrows the chemical potentials' range or fixes them.", "At a charge of −1 the defect can capture a hole from the valence-band top, which frees 0.68 eV. The atoms then move, by 2.4 amu^½ Å in mass-weighted distance, and give 0.05 eV to phonons, so the emission peaks at 0.63 eV. They relax too little within the cell for the phonons' energy to be told from noise, but by a classical estimate the band is 0.12 eV wide at half its height at 300 K. As it came, that energy is 29 meV, for a Huang–Rhys factor of 1.6, which is only for information. The two states' parabolas cross 2.1 eV up, which is the classical barrier to capture without light. Any error in HSE06's gap passes into these energies. With so little relaxation the barrier can't be told from noise either. In our tests in GaN, this method's emission peaks were 0.15 to 0.9 eV too low.", "That near the conduction-band bottom, and at so high a charge, (−1/−2) may not lie in the gap at all, given the error of the correction for the cell's size.", "The charge +1 would be stable if its energy weren't taken to move with the valence-band top from r²SCAN to HSE06. In our runs HSE06 gave about two thirds of such defects a positive charge, so any level near that band may be wrong, and +1 may be stable.", "At a charge of +2 and +1, where it isn't stable, the last carriers may be the band's own, which only so small a cell holds near the defect. The level (−1/−2) lies inside r²SCAN's own conduction band, and would leave the gap if it moved with that edge to HSE06's. Only the nearest neighbours are listed, so longer bonds may be left out.", "The remaining notes are on the crystal's structure and ground state.", "At its size, the gap in r²SCAN+rVV10 is typically 20 to 40% too narrow, by our tests, and can be under half the real one."]}, "run_times": {"this_property": ["Our DFT code, r²SCAN single point, 2 runs (6 atoms): 4 s (98 k-points) and 16 s (432 k-points) on 4 vCPUs.", "Our DFT code, r²SCAN single point with band energies, 4 runs (6 atoms, 225 k-points): from 3 s (bands at 21 k-points) to 8 s (bands at 31 k-points) on 4 vCPUs, summing to 25 s.", "Our DFT code, HSE06 single point with band energies (6 atoms, 225 k-points, bands at 3 k-points): 1.7 min on 16 vCPUs (Intel Xeon).", "Our DFT code, HSE06 single point (6 atoms, 225 k-points): 18 s on 16 vCPUs (AMD EPYC).", "Our DFT code, r²SCAN DFPT Γ-point phonons, permittivity and Born charges with their ground state (6 atoms, 225 k-points, further k-points of its own for the field's response): 49 s on 4 vCPUs (Intel Xeon 6975P-C).", "pydefect, finite-size charge corrections, 20 runs: 2 to 4 s each on 4 vCPUs, summing to 45 s.", "Its runs, timed or not, include those on the perfect crystal, and any on an element, but not those behind its hull of competing phases."]}}